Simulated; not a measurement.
{"formula": "Al2SbAs", "space_group": "I-42d", "property": "point defect", "of": {"defect": "As vacancy"}, "method": {"name": "DD-RSH-CAM supercell at one k-point, with the atoms held where r²SCAN+rVV10 left them after a search in PBEsol, and corrected for its size", "program": "Our DFT code for the hybrid's energies, with VASP 6.6.1 for the search and the defect's orbitals, our DFT code for the band gap and the permittivities, and pydefect 0.10.1 for the correction", "known_error": "Seven anion vacancies' levels were 0.2 eV from measured ones on average. Those checks against measurement, and any on this hybrid's levels in the notes, took its energies from VASP, and weren't repeated with our DFT code's, which are used here."}, "notes": ["Charges from +3 to −3 were calculated, in a supercell of 48 atoms whose images lie 11.1 Å apart. There, at one mean-value k-point, away from Γ, VASP relaxed 18 defect structures with PBEsol, and then, with r²SCAN+rVV10, the best at each charge that the defect held. A relaxation stops, often at its first step in the second functional, once it is predicted to gain under 4 meV more in the first or 8 meV in the second, and that gain is counted. One that runs out of steps may have up to 50 meV left. The size correction (after Kumagai and Oba) uses a static permittivity of 11.0 to 11.1 by axis.", "The remaining notes are on the crystal's structure and ground state.", "The gap in r²SCAN+rVV10 is typically 20 to 30% too narrow, by our tests.", "With spin–orbit coupling a gap in r²SCAN+rVV10 is usually too narrow, so it needn't be nearer the real one than the gap without."], "structure": {"cell": {"a": 5.914, "c": 11.784}, "sites": [["Al", "8d", 0.2763, 0.25, 0.125], ["Sb", "4a", 0, 0, 0], ["As", "4b", 0, 0, 0.5]], "relaxed_in": "r²SCAN+rVV10", "starting_structure": "a calculated one from the Alexandria database"}, "values": {"host_band_gap_eV": 1.91, "stable_charges": [1, -1], "further_charges_may_be_stable": true, "transition_levels": [{"charges": "+1/-1", "above_valence_band_eV": 0.83, "below_conduction_band_eV": 1.07}]}, "ground_state": {"method": "r²SCAN+rVV10", "program": "our DFT code", "energy_above_hull_meV_per_atom": 18, "magnetic_order": "none"}, "notes_on_the_results": {"notes": ["VASP then ran DD-RSH-CAM on five of the defect's structures and on the perfect cell, with the atoms held. Those are the states that were stable in r²SCAN or might become so, and the hybrid hasn't tested any other charge. The valence-band top is the perfect cell's highest level, moved by r²SCAN's step from its k-point to the true top, and the gap of 1.9 eV is DD-RSH-CAM's by our DFT code. These values leave out spin–orbit coupling, which narrows the ground state's gap by 0.14 eV. DD-RSH-CAM's share of exact exchange falls from 100% at short range to 11% at long range, which is the inverse of the crystal's electronic permittivity, and is half way between at 0.4 Å. Our DFT code then ran each of VASP's DD-RSH-CAM supercells again, with its own PAW files, starting from VASP's spins, and sought no other spin. The hybrid's energies and forces, the potentials for its size corrections and the perfect cell's levels are all our DFT code's. VASP's runs give only the shapes and heights of the defect's orbitals, which decide whether a state counts, and the atoms' shares of the spin.", "As the Fermi level rises through the gap, the defect's charge goes from +1 to −1. (+1/−1) lies 0.83 eV above the valence-band top and 1.07 eV below the conduction-band bottom. It takes more than one electron at once, but there the charge 0 lies 0.04 eV higher, so near that a negative U isn't shown.", "Counting from the valence-band top, the study from r²SCAN+rVV10's energies, in HSE06's gap of 1.8 eV, has (+1/0) at 0.74 eV; (0/−1) at 0.78 eV. That puts (+1/0) 1.09 eV and (0/−1) 1.05 eV below HSE06's conduction-band bottom.", "At a charge of +1, its 4 nearest Al (at first 2.47 Å away) move by up to 0.3 Å outwards and 0.4 Å inwards. At a charge of −1, its 4 nearest Al (at first 2.47 Å away) move about 0.3 Å inwards."]}, "run_times": {"this_property": ["Our DFT code, r²SCAN DFPT permittivity and Born charges with their ground state (8 atoms, 75 k-points, 7×7×7 k-mesh for the density and further k-points of its own for the field's response): 73 s on 4 vCPUs (AMD EPYC).", "Our DFT code, RPA@r²SCAN dielectric matrix at one q-point with its ground state (8 atoms, 4 k-points, 860 empty bands, 150 eV screening cutoff): 16 s on 16 vCPUs (AMD EPYC).", "Our DFT code, DD-RSH-CAM single point (8 atoms, 75 k-points): 32 s on 16 vCPUs (AMD EPYC).", "Our DFT code, DD-RSH-CAM's screened stand-in single point with band energies (8 atoms, 75 k-points, bands at 2 k-points): 55 s on 16 vCPUs (AMD EPYC).", "Our DFT code, r²SCAN single point, 2 runs (8 atoms): 6 s (75 k-points) and 6 s (200 k-points) on 4 vCPUs.", "Our DFT code, r²SCAN single point with band energies, 3 runs (8 atoms): from 7 s (75 k-points, bands at 49 k-points) to 8 s (5×5×5 k-mesh, bands at 4 k-points) on 4 vCPUs, summing to 22 s.", "Our DFT code, HSE06 single point with band energies (8 atoms, 75 k-points, bands at 2 k-points): 37 s on 16 vCPUs (AMD EPYC).", "Our DFT code, r²SCAN DFPT Γ-point phonons, permittivity and Born charges with their ground state (8 atoms, 75 k-points, 7×7×7 k-mesh for the density and further k-points of its own for the field's response): 34 s on 16 vCPUs (AMD EPYC).", "pydefect, finite-size charge corrections, 27 runs: 2 to 4 s each on 4 vCPUs, summing to 74 s.", "Our DFT code, DD-RSH-CAM single point of a supercell, 6 runs (1 k-point): from 95 s (48 atoms) to 5.8 min (47 atoms, spin-polarised) on 4 vCPUs (Intel Xeon), summing to 20 min.", "Its runs, timed or not, include those on the perfect crystal, and the semilocal search for the defect's structures."]}}